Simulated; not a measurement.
{"formula": "TiPd9Sb2", "space_group": "P4/mmm", "property": "electric field gradients and quadrupole couplings", "method": {"name": "r²SCAN", "program": "our DFT code", "known_error": "In our tests on 74 crystals, 83 quadrupole couplings of various elements lay typically 10% from the measured ones, and within 25% four times in five, though small ones can be far off."}, "notes": ["The gradients are for atoms at rest. Vzz is the tensor's principal value of largest size. A coupling is the size of eQVzz/h, for the isotope's tabulated quadrupole moment Q (Stone, IAEA, INDC(NDS)-0833, 2021). A site's number counts its element's sites in the structure's order.", "Spin–orbit coupling is left out, which can move the gradients at and beside Sb. In our tests it moved some heavy elements' by next to nothing, and Bi's in Bi₂Se₃ by over half."], "caution": "Some of these results are doubtful; see the notes after them.", "values": {"sites": {"Ti": {"Vzz_1e21_V_per_m2": 0.48, "asymmetry": 0.0, "isotope": "49Ti", "quadrupole_coupling_size_MHz": 2.87, "highest_NQR_line_MHz": 0.616}, "Pd1": {"Vzz_1e21_V_per_m2": -8.49, "asymmetry": 0.0, "isotope": "105Pd", "quadrupole_coupling_size_MHz": 135, "highest_NQR_line_MHz": 40.6}, "Pd2": {"Vzz_1e21_V_per_m2": -9.4, "asymmetry": 0.18, "isotope": "105Pd", "quadrupole_coupling_size_MHz": 150, "highest_NQR_line_MHz": 44.7}, "Pd3": {"Vzz_1e21_V_per_m2": -9.19, "asymmetry": 0.0, "isotope": "105Pd", "quadrupole_coupling_size_MHz": 147, "highest_NQR_line_MHz": 44.0}, "Pd4": {"Vzz_1e21_V_per_m2": -9.24, "asymmetry": 0.29, "isotope": "105Pd", "quadrupole_coupling_size_MHz": 147, "highest_NQR_line_MHz": 43.5}, "Sb": {"Vzz_1e21_V_per_m2": 2.06, "asymmetry": 0.0, "Vzz_axis": "along c", "isotope": "121Sb", "quadrupole_coupling_size_MHz": 27.0, "highest_NQR_line_MHz": 8.1}}}, "structure": {"cell": {"a": 3.979, "c": 11.937}, "sites": [["Ti", "1a", 0, 0, 0], ["Pd", "1c", 0.5, 0.5, 0], ["Pd", "2e", 0, 0.5, 0.5], ["Pd", "2h", 0.5, 0.5, 0.3294], ["Pd", "4i", 0, 0.5, 0.1569], ["Sb", "2g", 0, 0, 0.331]], "relaxed_in": "r²SCAN", "starting_structure": "a calculated one from the Alexandria database"}, "ground_state": {"method": "r²SCAN", "program": "our DFT code", "energy_above_hull_meV_per_atom": 49, "magnetic_order": "none"}, "notes_on_the_results": {"notes": ["By Löwdin's projections, Sb's p orbital along the axis of Vzz holds 1.07 electrons, and the two across it 1.07 each on average. These counts move charge from anions to cations, so they compare only between sites with like neighbours, and to about 0.03 electron. In our tests an imbalance of under 0.2 electron followed the gradient poorly.", "The gradient at Pd1, Pd2, Pd3 and Pd4 is what is left of large parts that cancel. In our repeats of gradients over 0.3 × 10²¹ V/m² that passed our other checks, our DFT code's and VASP's sizes differed by over a quarter at 3 of 36 sites of Pd and 12 of 55 of Pt.", "At Ti, Pd1, Pd2, Pd3 and Pd4, a coarser mesh of k-points may change the gradient by up to a quarter, or by 0.04 × 10²¹ V/m² where it is small."]}, "run_times": {"this_property": ["Our DFT code, r²SCAN single point with electric field gradients (12 atoms, 972 k-points): 12 s on 16 vCPUs (AMD EPYC).", "Our DFT code, r²SCAN single point with electric field gradients (12 atoms, 486 k-points): 60 s on 4 vCPUs (Intel Xeon).", "Our DFT code, r²SCAN single point (12 atoms, 486 k-points): 46 s on 4 vCPUs (Intel Xeon).", "Together these used 10 vCPU-minutes."]}}